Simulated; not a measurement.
{"material": "amorphous B₆₇Si₁₈Li₁₅ oxide", "family": "silicate glasses and oxynitrides", "design": {"base": "B", "second": "Li", "second_percent": 15, "third": "Si", "third_percent": 18, "fourth": null, "fourth_percent": 0, "nitrogen": 0}, "nominal_atomic_percent": {"B": 27.46, "Li": 6.15, "O": 59.02, "Si": 7.38}, "method": "One cell of this glass, which learned potentials quenched from the melt and DFT then relaxed. One cell's values scatter about the glass's. Springs kept the hot anions from pairing. So fast a quench leaves more disorder than a real glass has, and the composition may really crystallise or unmix. VASP then calculated the cells in r²SCAN+rVV10 at one k-point, without spin. A cell counts as relaxed if no force is over 0.15 eV/Å. A learned potential proposes how the ions follow a strain or a field, and directions in which it slides are pinned. That can leave one cell's modulus a fifth too high. The moduli are Voigt's averages, an upper bound. Neighbours are counted within 1.32 times the cation's usual distance to its three nearest anions, and their means are over the cations. The mean bond length averages each kind of bond's median. The formation energy is from the elements' crystals and molecules, whose runs had their own cutoff and k-meshes, with no correction. The electrons' responses are plain r²SCAN's. The spectrum is of independent electrons on a finer mesh, with the empty bands raised by HSE06's shift. Tauc's line is fitted where α is 30,000 to 200,000 per cm, and no gap is given where it ends well below the cells' lowest transitions. The index is at 633 nm, from ε∞ in a finite field, with that spectrum's dispersion.", "check_against_measurements": {"summary": "Against measurements on dense films and bulk glasses of oxides and oxynitrides, this method's mean error, and its root-mean-square error in a change, were: density 1% low and 5% (45 cases); Young's modulus 18% low and 21% (29 cases); index 1% high and 3% (34 cases); dielectric constant κ 3% low and 37% (76 cases); Tauc gap 13% low and 23% (31 cases, and 1 with no value). Over amorphous materials of all sorts, they were 1% high and 2% for 50 bond lengths, and 1% high and 13% for 53 coordination numbers. No formation energy or thermal conductivity was compared.", "properties": {"density": {"bar": "met", "least_change_taken_as_resolved": "12%"}, "Young's modulus": {"bar": "missed, with an error in a change of 21% (23% among films), against a bar of 11% and 64% for predicting no change", "least_change_taken_as_resolved": "26%"}, "refractive index": {"bar": "missed, with an error in a change of 4.1% among films, against a bar of 3.5% and 19% for predicting no change", "least_change_taken_as_resolved": "7%"}, "dielectric constant κ": {"bar": "missed, with an error in a change of 37% (45% among films), against a bar of 15% and 90% for predicting no change", "least_change_taken_as_resolved": "57%"}, "Tauc gap": {"bar": "missed, with an error in a change of 23%, against a bar of 9% and 39% for predicting no change", "least_change_taken_as_resolved": "26%"}, "mean bond length": {"bar": "missed, with an error in a change of 2.7% among films, against a bar of 2% and 22% for predicting no change", "least_change_taken_as_resolved": "4%"}, "mean coordination number": {"bar": "missed, with an error in a change of 13% (15% among films), against a bar of 10% and 69% for predicting no change", "least_change_taken_as_resolved": "17%"}}}, "atoms_in_the_cell": {"B": 28, "Li": 6, "O": 59, "Si": 7}, "density_g_per_cm3": 2.103, "youngs_modulus_gpa": 41.688, "mean_coordination": 3.463, "mean_bond_length_angstrom": 1.556, "formation_energy_ev_per_atom": -2.599, "bulk_modulus_gpa": 25.464, "shear_modulus_gpa": 16.986, "failures": [], "structure_from_the_learned_potential": {"cubic_cell_side_angstrom": 10.588, "positions_angstrom": {"B": [[2.613, 6.386, 5.208], [1.112, 4.471, 6.129], [5.952, 0.657, 2.485], [5.272, 4.363, 8.815], [7.815, 9.938, 1.851], [4.445, 3.282, 3.577], [1.365, 8.541, 0.319], [9.865, 6.012, 3.275], [6.55, 8.603, 8.654], [9.249, 4.073, 6.888], [8.854, 1.164, 8.637], [2.576, 8.764, 4.203], [7.522, 3.189, 8.593], [2.092, 5.171, 9.874], [6.562, 3.089, 2.506], [1.013, 9.556, 2.517], [4.872, 6.368, 4.694], [1.023, 9.75, 8.761], [4.069, 1.033, 10.583], [4.046, 2.002, 5.663], [6.177, 6.926, 2.552], [8.374, 9.552, 9.979], [4.578, 10.419, 4.57], [8.144, 7.443, 4.193], [3.384, 3.766, 7.322], [1.155, 6.59, 1.842], [9.791, 8.28, 8.264], [0.584, 1.516, 8.916]], "Li": [[9.096, 7.457, 0.636], [6.782, 1.039, 10.027], [5.475, 1.659, 7.845], [10.053, 5.662, 8.493], [3.054, 0.909, 2.836], [10.391, 6.743, 6.031]], "O": [[8.412, 9.273, 0.848], [1.6, 8.546, 3.23], [8.79, 3.604, 5.681], [6.333, 7.335, 9.13], [9.803, 4.689, 3.389], [0.803, 9.464, 1.175], [3.337, 0.835, 0.99], [2.85, 4.642, 0.205], [7.613, 3.153, 10.067], [3.855, 3.767, 2.437], [7.394, 4.019, 1.953], [5.603, 6.881, 5.711], [9.572, 2.092, 3.789], [0.845, 2.486, 9.859], [9.381, 6.839, 4.28], [9.963, 1.537, 1.289], [1.93, 5.639, 2.455], [3.743, 5.629, 4.995], [7.663, 1.738, 8.224], [10.462, 4.717, 6.913], [4.893, 1.236, 9.647], [10.043, 1.644, 8.139], [3.993, 4.499, 8.322], [5.157, 6.538, 3.363], [6.496, 1.832, 1.951], [9.611, 7.213, 7.547], [8.58, 10.476, 2.865], [5.814, 3.397, 3.624], [5.48, 9.368, 4.834], [1.374, 3.143, 1.769], [3.231, 9.942, 4.147], [9.791, 4.082, 0.63], [4.068, 2.655, 6.86], [2.805, 7.766, 5.094], [0.069, 9.342, 7.905], [8.925, 0.271, 9.666], [6.995, 9.594, 9.463], [1.45, 0.467, 8.835], [3.671, 2.674, 4.508], [8.543, 4.071, 8.049], [10.388, 6.662, 2.151], [2.136, 4.024, 6.986], [6.461, 10.102, 1.909], [1.432, 5.862, 5.571], [0.823, 3.54, 5.062], [1.604, 8.821, 9.618], [7.765, 8.21, 5.224], [4.449, 0.726, 5.713], [4.996, 0.673, 3.408], [6.173, 3.566, 8.198], [7.447, 7.222, 3.015], [9.146, 8.424, 9.498], [5.933, 6.98, 1.208], [1.67, 7.292, 0.802], [6.301, 8.878, 7.334], [0.615, 0.108, 3.165], [1.202, 5.656, 9.187], [7.952, 5.798, 0.099], [5.533, 5.063, 9.977]], "Si": [[6.409, 6.342, 10.387], [9.916, 3.479, 4.506], [2.508, 4.289, 1.777], [6.246, 8.381, 5.807], [8.179, 4.213, 0.526], [0.193, 2.796, 0.708], [9.833, 0.901, 2.766]]}}, "structure_relaxed_by_dft": {"cubic_cell_side_angstrom": 10.545, "positions_angstrom": {"B": [[2.42, 6.53, 5.15], [1.145, 4.519, 6.148], [5.898, 0.822, 2.546], [5.19, 4.222, 8.944], [7.731, 9.964, 1.876], [4.471, 3.264, 3.846], [1.406, 8.443, 0.117], [9.934, 5.998, 3.12], [6.416, 8.588, 8.533], [9.25, 4.076, 6.868], [8.667, 1.129, 8.529], [2.546, 8.895, 4.128], [7.383, 3.166, 8.433], [2.825, 4.455, 9.926], [6.473, 3.271, 2.353], [1.101, 9.591, 2.252], [4.703, 6.491, 4.529], [0.922, 9.633, 8.534], [4.046, 0.965, 0.142], [4.125, 1.977, 6.02], [6.102, 7.012, 2.424], [8.156, 9.53, 9.916], [4.593, 10.496, 4.609], [8.112, 7.386, 4.06], [3.177, 3.553, 7.558], [1.278, 6.455, 1.614], [9.685, 8.126, 8.303], [0.479, 1.398, 8.747]], "Li": [[9.025, 7.478, 0.624], [6.768, 1.395, 10.364], [5.496, 1.123, 8.0], [0.279, 5.531, 8.636], [2.887, 1.064, 2.865], [10.234, 6.913, 6.016]], "O": [[8.235, 9.273, 0.837], [1.756, 8.661, 3.003], [8.866, 3.792, 5.566], [6.179, 7.294, 8.923], [9.922, 4.67, 3.265], [0.816, 9.394, 0.931], [3.264, 0.699, 1.081], [3.428, 4.026, 0.552], [7.495, 3.175, 9.936], [3.343, 3.238, 3.056], [7.4, 4.114, 1.813], [5.42, 6.961, 5.584], [9.676, 2.091, 3.797], [0.769, 2.287, 9.741], [9.374, 6.83, 4.095], [9.697, 1.673, 1.213], [2.033, 5.518, 2.266], [3.529, 5.817, 4.775], [7.484, 1.713, 8.097], [10.545, 4.491, 7.08], [4.916, 1.244, 9.812], [9.868, 1.558, 8.011], [3.764, 4.114, 8.775], [5.047, 6.68, 3.213], [6.415, 1.959, 1.897], [9.843, 6.934, 7.796], [8.58, 10.47, 2.844], [5.666, 3.726, 3.343], [5.529, 9.435, 4.706], [1.248, 3.064, 1.68], [3.24, 10.058, 4.168], [9.741, 4.141, 0.385], [3.648, 2.308, 7.275], [2.538, 7.924, 5.089], [10.393, 9.26, 7.805], [8.718, 0.28, 9.596], [6.77, 9.544, 9.419], [1.377, 0.381, 8.555], [4.337, 3.0, 5.161], [8.379, 4.027, 7.901], [10.474, 6.618, 1.993], [2.321, 4.302, 6.941], [6.384, 10.193, 2.021], [1.279, 5.945, 5.593], [0.938, 3.578, 5.071], [1.548, 8.679, 9.338], [7.728, 8.071, 5.162], [4.484, 0.688, 5.866], [4.998, 0.936, 3.533], [5.982, 3.542, 8.121], [7.39, 7.224, 2.895], [8.881, 8.369, 9.41], [5.886, 7.092, 1.075], [1.791, 7.239, 0.635], [6.272, 8.922, 7.207], [0.69, 0.212, 2.862], [1.661, 4.934, 9.728], [7.896, 5.864, 10.511], [5.504, 5.075, 9.944]], "Si": [[6.362, 6.403, 10.242], [10.007, 3.519, 4.436], [2.53, 4.019, 1.901], [6.204, 8.388, 5.689], [8.136, 4.28, 0.361], [0.115, 2.815, 0.563], [9.802, 0.974, 2.666]]}}, "run_times": ["melt and quench on the learned potential PET-MAD-S 1.6 (with VASP's single points, to correct its pressure), 6 runs (99 to 103 atoms): 2,539 to 8,258 s each on 4 vCPUs (AMD EPYC, Intel Xeon).", "r²SCAN+rVV10 relaxation in VASP, 6 runs (99 to 103 atoms): 300 to 1,458 s each on 16 vCPUs (AMD EPYC, Intel Xeon).", "r²SCAN response to a field in VASP, 4 runs (99 to 103 atoms): 634 to 1,350 s each on 16 vCPUs (AMD EPYC, Intel Xeon).", "r²SCAN response to a field in VASP (again, by damped steps, as the Born charges had missed their sum rule), 3 runs (100 to 103 atoms): 1,164 to 1,653 s each on 16 vCPUs (AMD EPYC).", "r²SCAN+rVV10 force constants in VASP, 4 runs (99 to 103 atoms): 407 to 702 s each on 16 vCPUs (AMD EPYC).", "r²SCAN+rVV10 elastic constants in VASP, 5 runs (100 to 103 atoms): 606 to 1,273 s each on 16 vCPUs (AMD EPYC, Intel Xeon).", "HSE06 levels in VASP, 4 runs (99 to 103 atoms): 105 to 154 s each on 16 vCPUs (AMD EPYC).", "r²SCAN optical spectrum in VASP, 4 runs (99 to 103 atoms): 349 to 671 s each on 16 vCPUs (AMD EPYC).", "r²SCAN+rVV10 elastic constants in VASP, with no result: 1,151 s on 16 vCPUs (AMD EPYC)."]}